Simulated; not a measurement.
{"step": "CH2NH* → CH2N* + H*", "face": "Al₃Ta(110)", "about": "Part of a network of reactions for the thermal atomic layer deposition of Al3Ta on itself. The slab was cut from the crystal at rev-vdW-DF2's lattice (a = 3.846, c = 8.550 Å), and is 8.1 Å thick, with its lowest 57% of atoms held and Al outermost. In rev-vdW-DF2 it had the lowest surface energy of 23 endings of 9 low-index faces that aren't polar, each in its smallest cell, at chemical potentials midway between those of the film's equilibria with its two neighbouring solids. In rev-vdW-DF2's tests of this slab with Cl, CO and an adatom, a finer k-mesh than the energies' moved an energy of adsorption by up to 0.01 eV (0.7%), a wider cell (where the site was the same) by 0.01 eV (0.6%), and more held layers by 0.04 eV (2.3%), where the percentages are of those energies' mean size.", "method": "Plane-wave PAW DFT in our DFT code. rev-vdW-DF2 made the structures and vibrations, from starts that learned potentials proposed, and r²SCAN+rVV10, optB88-vdW and RPBE are single points on those structures. optB88-vdW is close kin to rev-vdW-DF2, so their agreement shows little, and RPBE has no dispersion, so it binds large fragments too weakly. A star marks what is adsorbed. Each fragment is alone in its cell on a clean face, where a film that grows is crowded and rough. Energies are electronic, with no zero-point energy unless they say so. The slab is Al66Ta18, with its lowest 48 atoms held, in a cell of 1.40 nm² by 25 Å, with a dipole correction. Its k-mesh is 2×2 shifted for structures and 3×3 for energies, which are extrapolated from a Gaussian smearing of 0.2 eV. Each energy had a search for lower electronic states. rev-vdW-DF2's also tested for a magnet, and the other methods have spin only where it found one. Wavenumbers are with the slab held still, so by the reduced mass the stretch of a bond to one of its atoms is too low, by up to about half where that atom is much the lighter. Reactants and products are each at their lowest found, and apart, from runs that aren't among those timed here. Free molecules and solids were relaxed in rev-vdW-DF2 too, in cells and meshes of their own, and each method has one cutoff for them and the slab. Atoms count as bonded within 1.22 times the sum of their covalent radii plus 0.1 Å, and hollows of different stacking aren't told apart.", "search": "The learned potential PET-MAD began 18 scans and 40 guesses with the bonds half made, and refined the lowest, which it also tried at 24 other places. Another learned potential climbed from 32 copies of the lowest tops. DFT tried 1 of the lowest paths, and a lower one may exist. Moves between sites and conformers are taken to be faster than the step. One calculator jumped between all these structures, which is the likely cause of any warning on its trajectory's energy.", "known_errors": ["Against 15 barriers of small molecules on Ru, Rh, Ir and NiAl, derived from measurements (three are those of functionals that match molecular beams, one of them RPBE), the mean absolute error was 0.41 eV (46% of the mean size) in rev-vdW-DF2, 0.50 (55%) in r²SCAN+rVV10, 0.35 (39%) in optB88-vdW and 0.16 (18%) in RPBE. On average rev-vdW-DF2 put the 7 from the gas 0.56 eV (77%) too low, the 5 splittings on the surface 0.29 eV (31%) too low and the 3 recombinations 0.28 eV (22%) too high. In rev-vdW-DF2, 29 differences between them of over 0.2 eV (0.87 on average) were 58% off, and 86% had the right sign. So rev-vdW-DF2 missed our pass mark (0.2 eV and 25%, with differences under 50% off and 85% right in sign). RPBE met it. Trends between faces are barely tested. No measured case had a halogen, a precursor or a large ligand, or was on Mo or a silicide.", "A random 162 steps were searched again on PET-MAD alone, about three times as hard and from another seed. In rev-vdW-DF2 its top was over 0.1 eV lower (about 14% of a typical barrier) in 24, and that much higher in 11. Only 10 of the lower ones were converged saddles that lead to the products, and those were at most 0.5 eV lower.", "As a test of the program alone, VASP made r²SCAN+rVV10 single points on the same structures for 1099 steps of smaller fragments without spin. Its barriers differed from our DFT code's by a mean 0.004 eV (0.6% of their mean size), and by at most 0.03."], "outcome": "The top is a saddle that was converged on DFT's forces, with a negative curvature along its mode. DFT relaxations from its two sides gave the structures before and after it. Those could stop at 0.05 eV/Å, so either may be a shelf and no true minimum.", "top_above_the_reactants_eV": {"rev-vdW-DF2": 1.28, "r²SCAN+rVV10": 1.37, "optB88-vdW": 1.3, "RPBE": 1.35, "range": "0.09 eV, 7% of their mean size (0.09 eV without RPBE)"}, "top_above_the_free_molecule_eV": {"rev-vdW-DF2": -0.3, "r²SCAN+rVV10": -0.3, "optB88-vdW": -0.28, "RPBE": 0.54, "range": "0.84 eV, 237% of their mean size (0.02 eV without RPBE)", "signs": "differ, but only by RPBE's"}, "reaction_energy_eV": {"rev-vdW-DF2": 0.18, "r²SCAN+rVV10": 0.21, "optB88-vdW": 0.14, "RPBE": 0.28, "range": "0.14 eV, 69% of their mean size (0.07 eV without RPBE)", "signs": "agree"}, "rates": {"about": "By transition-state theory, at kT/h over the highest in free energy of the top and the two sides, with no tunnelling, diffusion or count of equivalent paths. Where two fragments meet, a constant is per site, and is to be multiplied by both coverages. The adsorbate's atoms vibrate harmonically on a rigid slab, with imaginary modes and those under 50 cm⁻¹ raised to that, which understates the entropy of what is loosely bound.", "°C": [200, 300, 400], "forward": {"rev-vdW-DF2_zero_point_change_to_the_top_eV": -0.2, "rev-vdW-DF2_prefactor_over_the_top_at_300_°C_per_s": "1.2e+13", "log10_rate_constant_per_s": {"rev-vdW-DF2": [1.5, 3.6, 5.1], "r²SCAN+rVV10": [0.6, 2.8, 4.4], "optB88-vdW": [1.3, 3.5, 5.0], "RPBE": [0.8, 3.0, 4.6], "range": [0.9, 0.8, 0.7], "range_without_RPBE": [0.9, 0.8, 0.7]}}, "backward": {"rev-vdW-DF2_zero_point_change_to_the_top_eV": -0.05, "rev-vdW-DF2_prefactor_over_the_top_at_300_°C_per_s": "9.6e+12", "log10_rate_constant_per_s": {"rev-vdW-DF2": [1.7, 3.7, 5.1], "r²SCAN+rVV10": [1.1, 3.2, 4.7], "optB88-vdW": [1.1, 3.2, 4.7], "RPBE": [2.1, 4.0, 5.4], "range": [1.0, 0.8, 0.7], "range_without_RPBE": [0.6, 0.5, 0.4]}}, "from_the_gas": {"about": "Of an ideal gas that is trapped at every collision, and then either leaves or takes this step, on 15 sites a nm².", "collisions_per_site_and_s_at_10_Pa": [15000.0, 14000.0, 13000.0], "log10_chance_per_collision": {"rev-vdW-DF2": [-0.5, -1.0, -1.4], "r²SCAN+rVV10": [-0.4, -1.0, -1.4], "optB88-vdW": [-0.6, -1.1, -1.5], "RPBE": [-9.2, -8.3, -7.7], "range": [8.8, 7.3, 6.3], "range_without_RPBE": [0.2, 0.1, 0.1]}}}, "in_rev-vdW-DF2": {"apart": {"CH2NH*": "C to 1 Ta; N to 2 Al", "CH2N*": "C to 1 Ta; N to 2 Al and 1 Ta", "H*": "H to 2 Al"}, "along_the_path": {"before": {"eV_against_the_top_on_the_structures_mesh": -1.17, "parting_N4–H5_Å": 1.03, "bonded": "C to 1 Al; N to 1 Al and 1 Ta"}, "top": {"eV_against_the_top_on_the_structures_mesh": 0.0, "parting_N4–H5_Å": 1.49, "bonded": "C to 1 Al; N to 2 Al and 1 Ta; H to 1 Ta"}, "after": {"eV_against_the_top_on_the_structures_mesh": -0.58, "parting_N4–H5_Å": 2.4, "bonded": "C to 1 Al; N to 2 Al and 1 Ta; H to 2 Al and 1 Ta"}}, "at_the_top": {"bonds_to_the_slab_Å": {"C1–Al(s)": [2.01], "N4–Al(s)": [1.86, 2.14], "N4–Ta(s)": [2.21], "H5–Ta(s)": [1.93]}, "own_bonds_Å": {"C1–H2": 1.1, "C1–H3": 1.1, "C1–N4": 1.45}, "bader_charge_e": "not given, as its basins were doubtful", "work_function_eV": {"clean": 4.01, "with_it": 3.95}, "d_band_centre_of_the_bonded_atoms_when_clean_eV": 0.47, "largest_move_of_a_slab_atom_Å": 0.28, "wavenumbers_cm-1": "1193i 198 258 382 427 464 555 617 880 1090 1118 1400 1431 2907 3005", "structure_Å": "C1 0.00 0.00 1.77; H2 -0.55 0.94 1.97; H3 0.36 -0.48 2.69; N4 0.99 0.14 0.73; H5 1.51 1.53 0.60; Al(s) -0.74 -0.99 0.18; Ta(s) 0.82 1.23 -1.18; Al(s) 2.33 -0.96 0.05"}}, "notes": ["No barrier was sought between the gas and its adsorbed state."], "run_times": ["a search for a fragment's poses with the learned potential PET-MAD (89 atoms): 145 s on 16 vCPUs (AMD EPYC).", "a search for a step's saddles with the learned potential PET-MAD (89 atoms): 1,082 s on 16 vCPUs (Intel Xeon).", "rev-vdW-DF2 search for a saddle and its ends in our DFT code, with the learned potential PET-MAD choosing the steps (89 atoms): 536 s on 16 vCPUs (Intel Xeon).", "rev-vdW-DF2 relaxation of a slab in our DFT code (84 atoms): 35 s on 16 vCPUs (AMD EPYC).", "rev-vdW-DF2 single point on a slab in our DFT code, with a search for lower electronic states, 3 runs (84 to 89 atoms): 18 to 240 s each on 16 vCPUs (AMD EPYC).", "r²SCAN+rVV10 single point on a slab in our DFT code, with a search for lower electronic states, 2 runs (84 to 89 atoms): 126 to 242 s each on 16 vCPUs (AMD EPYC, Intel Xeon).", "optB88-vdW single point on a slab in our DFT code, with a search for lower electronic states, 2 runs (84 to 89 atoms): 29 to 51 s each on 16 vCPUs (AMD EPYC).", "RPBE single point on a slab in our DFT code, with a search for lower electronic states, 2 runs (84 to 89 atoms): 28 to 59 s each on 16 vCPUs (AMD EPYC).", "searches for saddles and their ends with a learned potential, and not DFT (89 atoms): 21 s on one shared H100.", "rev-vdW-DF2 force constants of an adsorbate by finite differences in our DFT code (89 atoms): 753 s on 16 vCPUs (AMD EPYC)."]}